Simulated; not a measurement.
{"formula": "MgCdSeS", "space_group": "P3m1", "property": "second-order optical susceptibility", "method": {"name": "r²SCAN perturbation theory to third order, for the electrons at low frequency with the ions held, on the structure from r²SCAN+rVV10", "program": "The DFT code, with our own scripts for the figures over directions", "known_error": "In our tests on 17 crystals with gaps over 1.5 eV in r²SCAN, a main entry was typically 15% from the one measured with infrared light and at worst 3 times it, in NaNO₂, and small entries were far rougher."}, "notes": ["The response has local fields but no excitons, and keeps r²SCAN's own gap, which is about 2.0 eV on its k-mesh, though a mesh can miss the band edges.", "d is half of χ⁽²⁾, in Voigt's notation with x along a and z along c. Symmetry, and Kleinman's at low frequency, gives the entries that aren't listed, and all change sign in the inverted crystal.", "A powder's d is Kurtz and Perry's root mean square over orientations, which ignores phase matching. The largest d is a size, without its sign.", "Miller's ratio is the powder's d over the cube of the mean linear susceptibility.", "The remaining notes are on the crystal's structure and ground state.", "The gap in r²SCAN+rVV10 is typically 20 to 30% too narrow, by our tests."], "values": {"powder_d_pm_per_V": 5.58, "largest_d_with_pump_and_harmonic_polarised_alike_pm_per_V": 9.53, "light_polarised_for_that_d": "along c", "d_pm_per_V": {"d33": -9.53, "d22": -5.83, "d31": 1.23}, "refractive_indices_for_light_polarised": {"across c": 2.216, "along c": 2.203}, "miller_ratio_pm_per_V": 0.095}, "structure": {"cell": {"a": 4.158, "c": 6.79}, "sites": [["Mg", "1a", 0, 0, 0], ["Cd", "1b", "1/3", "2/3", 0.4708], ["Se", "1a", 0, 0, 0.6208], ["S", "1b", "1/3", "2/3", 0.0972]], "relaxed_in": "r²SCAN+rVV10", "starting_structure": "a calculated one from the Open Quantum Materials Database"}, "ground_state": {"method": "r²SCAN+rVV10", "program": "dft", "energy_above_hull_meV_per_atom": 64, "magnetic_order": "none"}, "run_times": {"this_property": ["r²SCAN DFPT Raman tensors and χ⁽²⁾ with their ground state (4 atoms, 144 k-points, 486-point k-mesh for the density and further k-points of its own for the field's response): 83 s on 16 vCPUs (AMD EPYC)."]}}